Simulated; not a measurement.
{"formula": "NiAl", "space_group": "Pm-3m", "property": "the elastic constants, and the bulk, shear and Young's moduli", "method": {"name": "small strains, starting from the crystal as relaxed in BEEF-vdW", "program": "VASP 6.6.1", "run_in": "BEEF-vdW", "as_run": ["VASP strained the relaxed crystal, in BEEF-vdW."], "in_general": "The cell is strained slightly along each independent direction, its atoms are relaxed, and the elastic constants are read from the stresses, in the ground state's own method and magnetic order. The moduli are Hill's means for a dense polycrystal at 0 K. They say how a perfect crystal gives at first, and nothing of when it yields or breaks. Our DFT code, VASP or ABINIT gives the forces and stresses, and our own scripts fit the constants to them. Outside our DFT code they also relax the atoms, and they correct VASP's stress for its cutoff."}, "notes": ["VASP strained the relaxed crystal, in BEEF-vdW."], "caution": "Some of these results are doubtful; see the notes after them.", "values": {"bulk_modulus_in_GPa": 157, "shear_modulus_in_GPa": 72, "Young's_modulus_in_GPa": 188}, "structure": {"cell": {"a": 2.901}, "sites": [["Ni", "1a", 0, 0, 0], ["Al", "1b", 0.5, 0.5, 0.5]], "relaxed_in": "BEEF-vdW", "starting_structure": "a measured one from the Crystallography Open Database"}, "notes_on_the_results": {"notes": ["Elastic constants in GPa (atoms relaxed under strains of about 2%): C₁₁ = 205, C₁₂ = 133, C₄₄ = 115.", "A polycrystal, by Hill's mean: bulk modulus 157 GPa, shear modulus 72.4 GPa, Young's modulus 188 GPa, Poisson's ratio 0.30. The crystal is so anisotropic that the mean is only a rough guide, since Reuss's and Voigt's bounds put the shear modulus between 61.3 and 83.6 GPa."]}, "run_times": {"this_calculation": ["The learned potential PET-OMat, finite-difference Hessian to precondition DFT's relaxation, 2 runs (2 atoms): 1 s each on 4 vCPUs (Intel Xeon).", "VASP, BEEF-vdW relaxation in a fixed cell for the elastic constants, 2 runs (2 atoms, 28×28×28 k-mesh, 1 step): 3.6 to 4.3 min each on 16 vCPUs (AMD EPYC).", "Together these used 2.1 vCPU-hours."]}}